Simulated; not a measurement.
{"formula": "BeCl2", "space_group": "Ibam", "property": "relaxed structure and ground state", "method": {"name": "RPBE", "program": "dft", "in_general": "The crystal is relaxed with density functional theory in a plane-wave PAW code, using RPBE, a GGA functional, with spin. DFT starts from a learned potential's guess (PET-MAD or PET-OMat) where that lies near the starting structure, and from the starting structure too where the guess goes far. A few collinear magnetic orders are tried wherever a moment survives, and the relaxation keeps the starting symmetry unless such an order lowers it. All this is at 0 K, for perfectly ordered crystals, without zero-point energy, spin–orbit coupling, a Hubbard U or long-range dispersion forces."}, "caution": "Some of these results are doubtful; see the notes after them.", "structure": {"cell": {"a": 6.526, "b": 11.83, "c": 5.312}, "sites": [["Be", "4a", 0, 0, 0.25], ["Cl", "8j", 0.1695, 0.0935, 0]], "relaxed_in": "RPBE", "starting_structure": "a measured one from the Crystallography Open Database", "before_relaxation": {"space_group": "Ibam", "cell": {"a": 5.285, "b": 9.807, "c": 5.227}, "sites": [["Be", "4a", 0, 0, 0.25], ["Cl", "8j", 0.207, 0.1117, 0]]}}, "values": {"volume_Å3_per_atom": 34.18, "density_g_per_cm3": 1.29, "formation_energy_eV_per_atom": -1.442, "band_gap_eV": 6.17, "least_direct_gap_eV": 6.21, "magnetic_order": "none"}, "measured": ["Measured at an unlisted temperature: a = 5.285 Å, b = 9.807 Å and c = 5.227 Å (Zhurnal Neorganicheskoi Khimii 45, 1619, 2000; COD 1526848). The relaxed volume is 51.4% larger. In the measured cell, the relaxed fractional coordinates put every atom within 0.27 Å of its measured place."], "notes_on_the_results": {"notes": ["Relaxed BeCl₂: space group Ibam, 6 atoms in the primitive cell, 34.18 Å³ per atom, 1.29 g/cm³", "Neighbours: Be has 4 Cl at 2.05 Å [BeCl₄ tetrahedron, angles 99 to 115°]. Cl has 2 Be at 2.05 Å (81° apart). The shortest Be–Be distance is 2.66 Å.", "The strongest bonds, judged by their lengths, form chains, and the shortest contact between those is Cl–Cl at 4.68 Å.", "DFT ends in this structure from a learned potential's guess, which lay near the starting structure.", "Formation energy: −1.442 eV per atom, from hcp Be (space group P6_3/mmc) and Cl₂ molecules.", "Magnetism: no moments survive from a start with parallel spins.", "Band gap (RPBE): 6.17 eV, indirect, from the zone-boundary point k = (0.5, 0.5, 0) to Γ. The least direct gap is 6.21 eV, at Γ. Here k is in the reciprocal axes of the conventional cell."], "on_the_method": {"caveats": ["Its layers, chains or molecules are all but unbound in this functional, so its volume probably depends on where the relaxation stopped."]}}, "run_times": {"this_calculation": ["RPBE single point (6 atoms, 72 k-points, spin-polarised): 9 s on 4 vCPUs (Intel Xeon).", "RPBE relaxation, 3 runs (6 atoms): from 6 s (48 k-points, 2 steps) to 12 s (72 k-points, 10 steps) on 4 vCPUs (AMD EPYC), summing to 25 s.", "RPBE single point with band energies, 2 runs (6 atoms, 48 k-points): 5 s (bands at 18 k-points) and 7 s (bands at 55 k-points) on 4 vCPUs (AMD EPYC).", "Together these used 3.1 vCPU-minutes."]}}